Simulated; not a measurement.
{"formula": "CuMgScTe3", "space_group": "P2_1/m", "property": "Bader charges", "method": {"name": "r²SCAN+rVV10, with Bader's analysis of the density", "program": "our DFT code", "known_error": "In our tests on over 100 crystals, our DFT code's and VASP's mean charges of an element differed by 0.01 e in the median, and by about 0.3 e at most, in perchlorates, where our DFT code's match a calculation with all the electrons."}, "notes": ["Sites are numbered by element in the order of the structure's list, and are given only where an element's atoms differ by 0.05 e or more.", "A Bader charge is not an oxidation state: in a salt it's usually smaller, and in an alloy it also counts how the atoms share the space.", "Our own script averages the atoms' charges, and gives any maximum of the density on a bond between two like atoms of a non-metal or metalloid to those atoms.", "The values leave out spin–orbit coupling.", "The remaining notes are on the crystal's structure and ground state.", "r²SCAN+rVV10 puts Cu's and Ag's filled d levels too high, so such a compound's gap is typically 0.6 to 1.1 eV too narrow, and can close.", "With spin–orbit coupling a gap in r²SCAN+rVV10 is usually too narrow, so it needn't be nearer the real one than the gap without."], "structure": {"cell": {"a": 7.963, "b": 4.016, "c": 9.65, "beta": 101.85}, "sites": [["Cu", "2e", 0.0738, 0.25, 0.0751], ["Mg", "2e", 0.1995, 0.25, 0.7858], ["Sc", "2e", 0.6761, 0.25, 0.6742], ["Te", "2e", 0.07, 0.25, 0.3452], ["Te", "2e", 0.5953, 0.25, 0.3545], ["Te", "2e", 0.7303, 0.25, 0.9798]], "relaxed_in": "r²SCAN+rVV10", "starting_structure": "a calculated one from the Open Quantum Materials Database"}, "values": {"mean_charges_e": {"Cu": 0.1, "Mg": 1.66, "Sc": 1.68, "Te": -1.14}, "charges_of_unlike_sites_e": {"Te1": -1.16, "Te2": -1.3, "Te3": -0.98}, "mean_basin_volumes_Å3": {"Cu": 14.5, "Mg": 7.2, "Sc": 11.7, "Te": 39.2}}, "ground_state": {"method": "r²SCAN+rVV10", "program": "our DFT code", "energy_above_hull_meV_per_atom": 78, "magnetic_order": "none"}, "run_times": {"this_property": ["Our DFT code, r²SCAN+rVV10 single point with Bader charges (12 atoms, 120 k-points): 15 s on 16 vCPUs (AMD EPYC)."]}}